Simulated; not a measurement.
{"formula": "(ClO2)GeF5", "space_group": "C222_1", "property": "refractive index and optical absorption", "method": {"name": "r²SCAN+rVV10 by independent particles, moved to HSE06's gap, without excitons, local fields, phonons or spin–orbit coupling", "program": "dft", "known_error": "In our tests on 54 crystals with direct gaps over 1.2 eV, it missed the refractive index measured below the gap by 3% on average, while Abbe numbers were about a quarter too high, and absorption near the edge was often only half the measured."}, "notes": ["Local fields would lower the index and the absorption most for light polarised perpendicular to its chains.", "The onsets share the error of HSE06's gap. In our tests on 31 oxides and halides of Zn, Cd, Ga, In, Ge, Sn or Sb, HSE06's gap was nearly always narrower than the measured one, by 0.55 eV on average.", "The remaining notes are on the crystal's structure and ground state.", "The gap of a halide in r²SCAN+rVV10 is typically 25 to 35% too narrow, by our tests."], "values": {"refractive_index_at_long_wavelengths": 1.61, "electronic_permittivity": 2.61, "refractive_index_at_589_nm": 1.65, "refractive_index_at_589_nm_by_polarisation": {"along a": 1.7, "along b": 1.51, "along c": 1.73}, "birefringence_at_long_wavelengths": 0.201, "birefringence_at_589_nm": 0.225, "abbe_number": 21, "onset_of_direct_absorption_at_1_per_μm_eV": 3.99, "onset_above_band_gap_eV": 0.05, "onset_of_direct_absorption_at_10_per_μm_eV": 4.08, "direct_absorption_at_589_nm_per_μm": 0, "efficiency_of_an_ideal_solar_cell_0.5_μm_thick_by_direct_absorption_percent": 0.0}, "structure": {"cell": {"a": 7.408, "b": 14.515, "c": 8.811}, "sites": [["Ge", "8c", 0.1153, 0.1155, 0.433], ["Cl", "4b", 0, 0.3879, 0.25], ["Cl", "4b", 0, 0.725, 0.25], ["O", "8c", 0.0693, 0.3244, 0.6249], ["O", "8c", 0.0928, 0.4369, 0.3643], ["F", "4a", 0.9755, 0, 0], ["F", "4b", 0, 0.0805, 0.25], ["F", "8c", 0.087, 0.1622, 0.0026], ["F", "8c", 0.1844, 0.2213, 0.3472], ["F", "8c", 0.1952, 0.4429, 0.8667], ["F", "8c", 0.2211, 0.1394, 0.6131]], "relaxed_in": "r²SCAN+rVV10", "starting_structure": "a calculated one from the Materials Project"}, "ground_state": {"method": "r²SCAN+rVV10", "program": "dft", "energy_above_hull_meV_per_atom": 0, "magnetic_order": "none"}, "notes_on_the_results": {"notes": ["Every transition is moved up by 1.50 eV, which makes the least direct gap 3.98 eV, as in HSE06. The band gap in HSE06 is 3.93 eV, and without phonons nothing is absorbed between the two.", "The transition across r²SCAN+rVV10's least direct gap, at Γ, is forbidden or nearly so: its Kane energy 2|p|²/m is under 0.01 eV. No transition at that point up to 3.0 eV higher has a mean Kane energy of 1 eV.", "The polarisations' onsets lie close together: their spread, from where one reaches 1 per μm to where all do, is 0.02 eV.", "Up to 11 eV, the mean ε₂, smoothed by 0.1 eV, has peaks of 2.3 at 4.3 eV, 0.98 at 5.3 eV and 2.5 at 6.4 eV."]}, "run_times": {"this_property": ["HSE06 single point with band energies (36 atoms, 3×3×3 k-mesh, bands at 5 k-points): 56 s on 16 vCPUs (AMD EPYC).", "r²SCAN+rVV10 single point with independent-particle optics (36 atoms, 48 k-points, 240 bands, k·p interpolation between the k-points): 50 s on 16 vCPUs (AMD EPYC).", "r²SCAN+rVV10 single point with independent-particle optics (36 atoms, 48 k-points, 1 k-point for the optics, 51 empty bands): 43 s on 16 vCPUs (AMD EPYC).", "Together these used 40 vCPU-minutes."]}}